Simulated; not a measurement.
{"material": "amorphous SiO₂/largely crystalline HfO₂ with an oxide layer of 75% Al and 25% V", "family": "dipole layers between amorphous silica and largely crystalline hafnia", "design": {"dopant": "V", "codopant": "Al", "share": 75}, "added_cations_1e14_per_cm2": {"Al": 5.44, "V": 1.81}, "method": "Learned potentials made this structure. NEP89 quenched the two films, and PET-MAD relaxed them, and then, with every mass set to 25 u, melted the middle of the stack at 5000 K, held it at 3200 K for 4.5 ps, cooled it to 1400 K in 9 ps and then to 100 K, and relaxed it. r²SCAN at 500 eV (PAW, Γ point, dipole correction) then relaxed it for up to 12 steps, towards 0.12 eV/Å. Atoms tagged 0 stayed where the potentials put them, and those tagged 2 moved as one body. The undoped stacks' and crystalline oxides' values were calculated beforehand in the DFT code, with the same PAW files. A threshold shift is the vacuum step of a blank, which is the same stack with a layer of HfO₂, less this stack's.", "check_against_measurements": "This method missed its check: for six elements, differences between mean shifts were 0.32 V off, where 0.25 was allowed and predicting no change gives 0.44. That supports a large change's direction, and not its size. The other quantities are unchecked. Measured with Al alone, in other stacks: +40 mV for each 10¹⁴/cm² (Suarez-Segovia et al., IEEE Electron Device Letters), and +0.12 V for 0.56 nm of its oxide (Zheng et al., IEEE Transactions on Electron Devices, 2022). No measured shift was compared for V.", "limits": "There is no silicon channel, gate metal or fixed charge, and the layer was put at the interface by hand. The potentials have no explicit long-range electrostatics. PET-MAD's energies favour large dipoles more than r²SCAN's do, so it probably exaggerates differences between layers. The slab's free faces can set its gap. The melt's height is fixed by an assumed volume for each oxide, which the added thickness mostly repeats.", "note": "This is one small glass. Its step scatters from glass to glass by 0.6 to 1.2 V, depending on the layer, so only the mean of many is a prediction. A state's shares are as the DFT code divides it among the atoms, and another division would give other shares.", "zero_of_the_shifts": "The blank only adds HfO₂ to HfO₂, which should shift nothing, yet its vacuum step lies 0.26 ± 0.05 V from that of the stack with no layer, for an unknown cause. So the zero of these shifts is unsure by about that much, and those from the blank were mostly more negative than the measured ones.", "threshold_shift_of_all_cells_V": {"mean": 0.284, "standard_error": 0.077, "cells": 127, "mean_from_the_stack_with_no_layer": 0.555}, "r2SCAN": {"vacuum_step_hafnia_less_silica_eV": -1.965, "slab_gap_eV": 2.391, "highest_filled_state_shares": {"Si": 0.03, "O": 0.95, "Hf": 0.0, "Al": 0.01, "V": 0.01}, "lowest_empty_state_shares": {"Si": 0.0, "O": 0.28, "Hf": 0.04, "Al": 0.0, "V": 0.68}, "threshold_shift_V": 0.053, "largest_force_left_eV_per_angstrom": 0.108, "dopants": {"Al": {"effective_coordination_number": 4.32, "oxygen_bond_angstrom": 1.799, "share_of_its_oxygens_on_Si": 0.31, "share_of_its_oxygens_on_Hf": 0.73}, "V": {"effective_coordination_number": 3.92, "oxygen_bond_angstrom": 1.716, "share_of_its_oxygens_on_Si": 0.25, "share_of_its_oxygens_on_Hf": 0.62}}, "Si_O_Si_bridges": 43, "oxygens_on_one_Si": 10, "O_O_bonds": 0}, "structure_from_the_learned_potentials": {"cell_angstrom": [10.5, 10.5, 29.0], "elements": "Si Si O O O O Si Si O Si Si Si O O Si O O O O O Si Si Si O Si Si O O Si Si O Si O O O O O Si Si O O O O O O O O O O O Si O Si O O O Si O O O Si O O O O O O O O Si Si O O O O O O O O Hf Hf O Hf Hf O O Hf O O Hf Hf O O O Hf O O O O O O O Hf O O Hf Hf Hf Hf O O Hf Hf O O O Hf Hf O O O O O O Hf O O Hf Hf O O O O Hf O O Hf O O O Hf O Hf O Al Al O O Al O O O O Al V V O O Al O O O O O Al O", "tags": "0101000101110111110101010110000011101111000110111011010110100001100110101222221122222221122112121212111111122221122122211121221212122111112211111111111111111111111111", "positions_angstrom": [[0.085, 1.847, 6.405], [1.074, 8.169, 9.444], [5.733, 1.923, 9.068], [1.534, 3.008, 11.681], [9.48, 2.924, 5.774], [9.494, 8.159, 6.345], [8.336, 3.964, 6.401], [0.896, 9.384, 14.271], [6.788, 7.422, 6.116], [3.137, 2.975, 11.389], [6.837, 1.446, 10.143], [4.829, 0.311, 11.856], [6.843, 3.628, 5.826], [2.954, 7.036, 12.012], [3.312, 8.357, 11.142], [3.867, 4.021, 12.309], [6.09, 6.036, 12.617], [0.2, 9.636, 12.817], [8.656, 5.58, 6.297], [6.348, 8.393, 13.55], [0.212, 9.227, 6.696], [10.447, 2.719, 11.608], [4.4, 2.756, 8.673], [10.22, 1.143, 11.337], [8.275, 7.118, 6.777], [8.758, 7.786, 9.935], [1.861, 8.968, 10.635], [4.267, 8.167, 5.334], [3.259, 9.254, 6.084], [3.869, 7.798, 8.452], [1.657, 8.867, 5.973], [5.261, 3.991, 6.087], [6.043, 3.018, 16.825], [7.691, 7.357, 11.081], [0.774, 6.426, 13.652], [4.216, 2.88, 5.462], [4.026, 9.453, 12.07], [7.172, 1.194, 12.924], [7.208, 7.182, 12.679], [3.493, 3.354, 9.844], [1.594, 2.156, 5.856], [10.28, 0.24, 6.209], [2.362, 7.375, 8.88], [4.431, 8.044, 9.959], [1.493, 0.293, 14.96], [8.092, 7.309, 8.397], [8.258, 1.513, 9.358], [3.74, 1.465, 11.555], [7.119, 2.193, 11.601], [3.715, 9.208, 7.655], [8.722, 3.195, 14.349], [9.176, 9.327, 10.479], [5.203, 6.975, 6.013], [8.539, 7.011, 13.532], [8.313, 3.641, 7.982], [8.233, 0.013, 12.638], [9.595, 10.225, 11.79], [0.012, 2.103, 8.007], [10.31, 7.202, 9.851], [4.516, 6.73, 7.453], [3.172, 1.799, 6.133], [5.078, 5.465, 5.388], [3.427, 1.845, 7.744], [9.683, 3.16, 13.015], [9.854, 3.438, 10.246], [3.462, 0.288, 5.577], [4.916, 3.97, 7.7], [10.276, 0.332, 18.284], [6.017, 0.122, 10.712], [9.313, 2.744, 8.875], [2.263, 6.963, 13.515], [0.502, 9.185, 8.315], [10.48, 4.229, 17.938], [4.422, 4.257, 21.853], [1.945, 2.502, 23.611], [4.754, 6.007, 23.665], [10.004, 2.5, 23.666], [1.945, 6.004, 23.612], [8.365, 7.994, 18.155], [3.431, 4.439, 15.722], [3.311, 9.504, 22.138], [7.194, 9.506, 23.61], [5.899, 7.753, 23.24], [0.648, 4.249, 23.241], [4.422, 0.755, 21.854], [1.894, 7.755, 21.652], [0.647, 7.751, 23.239], [0.245, 7.884, 18.126], [5.174, 4.288, 14.65], [0.65, 0.75, 23.241], [8.562, 9.503, 22.138], [1.039, 2.066, 17.013], [6.834, 7.168, 15.881], [9.674, 0.752, 21.853], [4.465, 2.796, 18.361], [7.144, 7.75, 21.652], [3.079, 2.416, 19.85], [1.945, 9.502, 23.611], [0.462, 5.927, 19.675], [7.196, 6.006, 23.612], [5.206, 4.649, 19.035], [2.598, 0.098, 17.7], [7.069, 4.214, 19.536], [3.5, 2.276, 16.224], [6.851, 10.201, 15.736], [1.673, 7.649, 19.558], [1.582, 4.191, 19.484], [3.31, 6.006, 22.138], [5.897, 0.753, 23.24], [4.753, 9.503, 23.665], [7.192, 2.502, 23.61], [6.555, 5.03, 16.021], [9.514, 6.233, 18.159], [10.005, 6.001, 23.663], [1.894, 4.254, 21.655], [5.273, 0.779, 17.884], [8.561, 2.5, 22.139], [8.561, 6.001, 22.138], [4.751, 2.507, 23.666], [5.373, 7.338, 18.723], [5.872, 2.452, 19.806], [7.864, 1.211, 17.737], [9.672, 4.249, 21.854], [8.334, 9.647, 19.993], [3.311, 2.506, 22.138], [7.144, 0.753, 21.654], [0.551, 2.39, 19.638], [5.896, 4.255, 23.241], [9.639, 2.22, 18.082], [7.141, 4.255, 21.655], [3.076, 9.503, 19.939], [1.894, 0.756, 21.653], [9.672, 7.752, 21.851], [7.022, 7.91, 19.598], [4.71, 8.84, 16.176], [3.032, 5.934, 20.0], [6.883, 0.771, 19.498], [2.906, 4.294, 17.913], [4.423, 7.755, 21.851], [10.004, 9.501, 23.665], [1.53, 0.542, 19.567], [1.566, 4.267, 15.315], [4.304, 9.174, 18.207], [5.811, 9.574, 19.612], [4.118, 6.041, 18.444], [9.697, 9.219, 18.783], [3.403, 6.006, 14.22], [7.902, 4.539, 14.621], [0.102, 4.365, 16.135], [7.637, 1.969, 14.281], [9.527, 2.977, 15.781], [8.413, 2.602, 19.823], [9.861, 5.982, 16.111], [6.499, 1.259, 16.578], [2.184, 1.132, 16.336], [6.186, 8.644, 15.301], [2.255, 8.499, 14.083], [8.114, 6.029, 19.985], [4.719, 5.204, 13.187], [4.665, 5.659, 16.747], [0.527, 9.372, 20.073], [7.79, 4.907, 17.737], [10.324, 8.625, 15.178], [3.014, 7.568, 18.062], [9.899, 7.009, 14.596], [5.66, 0.692, 13.211]]}, "structure_after_r2SCAN": {"cell_angstrom": [10.5, 10.5, 29.0], "elements": "Si Si O O O O Si Si O Si Si Si O O Si O O O O O Si Si Si O Si Si O O Si Si O Si O O O O O Si Si O O O O O O O O O O O Si O Si O O O Si O O O Si O O O O O O O O Si Si O O O O O O O O Hf Hf O Hf Hf O O Hf O O Hf Hf O O O Hf O O O O O O O Hf O O Hf Hf Hf Hf O O Hf Hf O O O Hf Hf O O O O O O Hf O O Hf Hf O O O O Hf O O Hf O O O Hf O Hf O Al Al O O Al O O O O Al V V O O Al O O O O O Al O", "tags": "0101000101110111110101010110000011101111000110111011010110100001100110101222221122222221122112121212111111122221122122211121221212122111112211111111111111111111111111", "positions_angstrom": [[0.085, 1.847, 6.405], [1.095, 8.173, 9.437], [5.733, 1.923, 9.068], [1.618, 2.82, 11.65], [9.48, 2.924, 5.774], [9.494, 8.159, 6.345], [8.336, 3.964, 6.401], [1.056, 9.124, 14.081], [6.788, 7.422, 6.116], [3.208, 2.804, 11.369], [6.847, 1.413, 10.114], [4.911, 0.156, 11.798], [6.843, 3.628, 5.826], [3.093, 6.837, 11.813], [3.37, 8.262, 11.096], [3.951, 3.773, 12.356], [6.32, 5.758, 12.439], [0.264, 9.464, 12.7], [8.656, 5.58, 6.297], [6.576, 8.164, 13.303], [0.212, 9.227, 6.696], [10.552, 2.525, 11.498], [4.4, 2.756, 8.673], [10.354, 0.968, 11.14], [8.275, 7.118, 6.777], [8.825, 7.712, 9.853], [1.914, 8.919, 10.651], [4.267, 8.167, 5.334], [3.259, 9.254, 6.084], [3.869, 7.798, 8.452], [1.657, 8.867, 5.973], [5.261, 3.991, 6.087], [6.411, 2.769, 16.592], [7.799, 7.175, 10.953], [0.994, 6.103, 13.438], [4.216, 2.88, 5.462], [4.115, 9.307, 12.064], [7.236, 1.057, 12.866], [7.413, 6.919, 12.515], [3.521, 3.324, 9.87], [1.594, 2.156, 5.856], [10.28, 0.24, 6.209], [2.362, 7.375, 8.88], [4.495, 8.036, 9.914], [1.73, 0.011, 14.721], [8.092, 7.309, 8.397], [8.266, 1.51, 9.347], [3.825, 1.301, 11.473], [7.121, 2.117, 11.61], [3.715, 9.208, 7.655], [8.906, 2.918, 14.263], [9.18, 9.244, 10.401], [5.203, 6.975, 6.013], [8.765, 6.741, 13.329], [8.313, 3.641, 7.982], [8.358, -0.043, 12.558], [9.685, 10.108, 11.686], [0.012, 2.103, 8.007], [10.373, 7.149, 9.803], [4.516, 6.73, 7.453], [3.172, 1.799, 6.133], [5.078, 5.465, 5.388], [3.427, 1.845, 7.744], [9.783, 2.812, 12.917], [9.909, 3.372, 10.251], [3.462, 0.288, 5.577], [4.916, 3.97, 7.7], [10.705, 0.019, 17.945], [6.096, 0.036, 10.65], [9.313, 2.744, 8.875], [2.469, 6.683, 13.326], [0.502, 9.185, 8.315], [10.895, 3.918, 17.646], [4.888, 3.935, 21.52], [2.411, 2.18, 23.277], [5.22, 5.685, 23.331], [10.47, 2.178, 23.332], [2.412, 5.682, 23.278], [8.805, 7.682, 17.837], [3.735, 4.116, 15.449], [3.777, 9.182, 21.804], [7.66, 9.183, 23.276], [6.365, 7.431, 22.906], [1.114, 3.927, 22.907], [4.888, 0.433, 21.52], [2.36, 7.432, 21.319], [1.113, 7.428, 22.906], [0.681, 7.551, 17.811], [5.505, 4.027, 14.436], [1.116, 0.428, 22.907], [9.028, 9.181, 21.804], [1.48, 1.793, 16.736], [7.15, 6.927, 15.644], [10.14, 0.429, 21.519], [4.895, 2.463, 18.06], [7.61, 7.428, 21.319], [3.504, 2.087, 19.556], [2.411, 9.18, 23.277], [0.911, 5.602, 19.38], [7.662, 5.683, 23.279], [5.629, 4.346, 18.723], [3.019, -0.196, 17.396], [7.487, 3.885, 19.217], [3.897, 1.923, 15.822], [7.247, 9.887, 15.481], [2.102, 7.333, 19.237], [2.01, 3.85, 19.171], [3.777, 5.684, 21.805], [6.363, 0.431, 22.907], [5.219, 9.181, 23.331], [7.658, 2.18, 23.276], [6.84, 4.812, 15.841], [9.94, 5.909, 17.89], [10.471, 5.679, 23.329], [2.36, 3.931, 21.321], [5.708, 0.496, 17.546], [9.027, 2.178, 21.805], [9.028, 5.679, 21.804], [5.217, 2.184, 23.332], [5.814, 7.04, 18.408], [6.294, 2.131, 19.509], [8.274, 0.955, 17.391], [10.138, 3.927, 21.52], [8.787, 9.34, 19.656], [3.778, 2.183, 21.804], [7.61, 0.43, 21.32], [0.97, 2.074, 19.345], [6.362, 3.932, 22.908], [10.059, 1.899, 17.771], [7.608, 3.932, 21.321], [3.527, 9.208, 19.628], [2.36, 0.433, 21.32], [10.139, 7.43, 21.517], [7.465, 7.606, 19.271], [5.029, 8.608, 15.876], [3.48, 5.61, 19.673], [7.327, 0.47, 19.154], [3.306, 3.899, 17.592], [4.889, 7.433, 21.518], [10.47, 9.178, 23.331], [1.959, 0.242, 19.246], [1.885, 3.909, 15.0], [4.725, 8.892, 17.914], [6.264, 9.271, 19.276], [4.551, 5.761, 18.164], [10.142, 8.904, 18.436], [3.66, 5.797, 14.04], [8.197, 4.314, 14.461], [0.449, 4.055, 15.844], [7.719, 1.748, 14.303], [9.819, 2.671, 15.607], [8.838, 2.269, 19.509], [10.216, 5.662, 15.85], [6.933, 1.036, 16.199], [2.574, 0.821, 16.022], [6.508, 8.394, 15.046], [2.395, 8.224, 13.868], [8.558, 5.711, 19.67], [4.962, 4.96, 13.031], [4.958, 5.399, 16.464], [0.969, 9.059, 19.739], [8.186, 4.628, 17.451], [10.523, 8.322, 14.994], [3.446, 7.277, 17.768], [10.131, 6.712, 14.373], [5.746, 0.508, 13.171]]}, "run_times": ["melt and quench of 2 cells with the learned potential PET-MAD, 64 runs (166 atoms): 2,394 to 5,449 s each on 4 vCPUs (AMD EPYC, Intel Xeon).", "r²SCAN relaxation, 128 runs (166 atoms): 111 to 646 s each on 16 vCPUs (AMD EPYC, Intel Xeon).", "HSE06 single point, 4 runs (166 atoms): 408 to 1,117 s each on 16 vCPUs (AMD EPYC, Intel Xeon)."]}